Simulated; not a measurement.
{"formula": "ScPd9Zn2", "space_group": "P4/mmm", "property": "relaxed structure and formation energy", "method": {"name": "r²SCAN", "program": "dft", "known_error": "On alloys and other crystals with few anions or none in our tests, it missed measured formation enthalpies by 0.05 eV per atom and volumes by 1.5% on average. Its competing phases and elements may have used any of our builds. Put on one zero, their energies agreed within 0.13 meV per atom in nine of ten, but about one magnetic run in fifty ended in another state."}, "notes": ["A learned potential took the relaxation's first steps, and DFT finished it. No distortion of lower symmetry was looked for, except any that an order of spins or orbitals brings, so the crystal may be unstable against one.", "The hull is built from a list of measured and predicted phases of these elements, in the same method. Most of those were relaxed by a learned potential and then loosely by DFT, which in a few left the potential's cell as it was.", "In our tests the cohesive energies of 22 transition metals missed by 0.4 eV per atom on average, and a compound carries its elements' errors in proportion.", "The states at the Fermi level are averaged over about 0.1 eV.", "A label such as Pd1 counts that element's sites, in the structure's order.", "The formation energy is relative to hcp Sc (ferromagnetic in r²SCAN, unlike the real metal; the moments lower that metal by about 40 meV per Sc atom), fcc Pd (ferromagnetic in r²SCAN, unlike the real metal; the moments lower that metal by about 10 meV per Pd atom) and hcp Zn.", "Our list of phases has no other structure of this formula, so none was compared."], "values": {"formation_energy_eV_per_atom": -0.497, "energy_above_hull_meV_per_atom": 46, "cohesive_energy_eV_per_atom": 4.15, "band_gap_eV": 0.0, "states_at_fermi_level_per_eV_per_atom": 0.96, "unenhanced_sommerfeld_coefficient_mJ_per_K2_per_mol_of_atoms": 2.25, "density_g_per_cm3": 10.5, "volume_Å3_per_atom": 14.94, "magnetic_order": "none", "dimensions_of_bonding": 3, "is_polar": false, "nearest_neighbours_Å": {"Pd–Zn": 2.71, "Pd–Pd": 2.73, "Sc–Pd": 2.76}, "neighbours": {"Sc": "12 Pd (4 at 2.76 and 8 at 2.82 Å) [cuboctahedron]", "Pd1": "4 Sc at 2.76 Å and 8 Pd at 2.82 Å [cuboctahedron]", "Pd2": "4 Zn at 2.71 Å and 8 Pd at 2.76 Å [cuboctahedron]", "Pd3": "8 Pd (4 at 2.73 and 4 at 2.76 Å) and 4 Zn at 2.76 Å [cuboctahedron]", "Pd4": "8 Pd (2 at 2.73, 4 at 2.76 and 2 at 2.82 Å), 2 Zn at 2.77 Å and 2 Sc at 2.82 Å [cuboctahedron]", "Zn": "12 Pd (4 at 2.71, 4 at 2.76 and 4 at 2.77 Å) [cuboctahedron]"}, "shortest_distances_of_other_pairs_Å": {"Zn–Zn": 3.76, "Sc–Sc": 3.9}, "lowest_mixture_of_other_formulas": [{"formula": "ScPd5", "space_group": "Cmmm", "share_of_atoms": 0.5, "formation_energy_eV_per_atom": -0.607, "structure_is_from": "OQMD"}, {"formula": "Pd2Zn", "space_group": "Pnma", "share_of_atoms": 0.5, "formation_energy_eV_per_atom": -0.48, "structure_is_from": "the Materials Project"}], "energy_above_that_mixture_meV_per_atom": 46}, "structure": {"cell": {"a": 3.904, "c": 11.764}, "sites": [["Sc", "1a", 0, 0, 0], ["Pd", "1c", 0.5, 0.5, 0], ["Pd", "2e", 0, 0.5, 0.5], ["Pd", "2h", 0.5, 0.5, 0.3346], ["Pd", "4i", 0, 0.5, 0.1724], ["Zn", "2g", 0, 0, 0.3401]], "relaxed_in": "r²SCAN", "before_relaxation": {"source": "a calculated one from the Alexandria database", "space_group": "P4/mmm", "cell": {"a": 3.942, "c": 11.872}, "sites": [["Sc", "1a", 0, 0, 0], ["Pd", "1c", 0.5, 0.5, 0], ["Pd", "2e", 0, 0.5, 0.5], ["Pd", "2h", 0.5, 0.5, 0.3346], ["Pd", "4i", 0, 0.5, 0.1719], ["Zn", "2g", 0, 0, 0.3394]]}}, "notes_on_the_results": {"notes": ["No lower state came from starting with parallel or opposed spins."]}, "run_times": {"relaxation_and_ground_state": ["The learned potential PET-MAD, first guess at the structure, which DFT may not use (12 atoms): 12 s on 4 vCPUs (AMD EPYC).", "r²SCAN single point, 18 runs (12 atoms): from 5 s (243 k-points, light settings) to 42 s (243 k-points, spin-polarised, light settings) on 4 vCPUs, summing to 5.6 min.", "r²SCAN single point, 3 runs (12 atoms, 243 k-points, spin-polarised, light settings): 8 to 11 s each on 16 vCPUs (AMD EPYC), summing to 30 s.", "r²SCAN relaxation (12 atoms, 200 k-points, 6 steps): 15 s on 16 vCPUs (AMD EPYC).", "r²SCAN single point with band energies (12 atoms, 256 k-points, bands at 126 k-points): 14 s on 16 vCPUs (Intel Xeon).", "Together these used 39 vCPU-minutes."]}}